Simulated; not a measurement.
{"formula": "Ni9CuSn2", "space_group": "P4/mmm", "property": "orbital make-up of the electronic states", "method": {"name": "r²SCAN, with Löwdin's projections of the states", "program": "our DFT code", "known_error": "In our tests on 61 crystals, our DFT code and VASP agreed within 0.05 eV on a centre and 1 point on a share nine times in ten, but another choice of orbitals often changes a share by 10 to 60% of itself, and typically moves a centre by 0.1 eV, or by 0.3 for an early metal's d and 0.7 for a metal's p."}, "notes": ["Our DFT code projects the states on free atoms' orbitals, made orthogonal by Löwdin's method, and our own script averages over energy, so counts and shares are approximate.", "A shell's centre is the mean energy of the middle 80% of its filled states, over all its element's atoms, and its marks are the means around their 10% and 90% points. Its count includes its share of the bonds, so a formally empty shell has one too.", "Energies are from the Fermi level, and states are counted down to −12 eV, or −17 for Sn 5s and Sn 5p. A shell may have gaps between its marks, so its centre is a mean and needn't be a level. Weight in a distant band can pull a mark far out, and the centre too.", "Densities of states are of both spins, and are converged to about 5%, except beside narrow peaks and in dips. Those at the Fermi level are averaged over about 0.1 eV, so beside a steep edge they take in its tail.", "The rest of the states lies in shells that aren't named, such as most elements' outer s, or in no orbital, as between the atoms. Most metals' empty p shells aren't projected on, so their neighbours' counts and shares take in part of that weight.", "These states are calculated without spin–orbit coupling, which would split Sn 5p.", "The remaining notes are on the crystal's structure and ground state.", "r²SCAN can give a metal moments that are too large, or that the real one lacks, and can choose the wrong order."], "caution": "The crystal's structure or ground state is in some doubt; see the notes after the results.", "values": {"filled_shells": {"Ni 3d": {"electrons_per_atom": 8.9, "centre_eV": -1.85, "lower_mark_eV": -3.7, "upper_mark_eV": -0.6}, "Cu 3d": {"electrons_per_atom": 9.7, "centre_eV": -2.89, "lower_mark_eV": -4.2, "upper_mark_eV": -1.1}, "Sn 5s": {"electrons_per_atom": 1.4, "centre_eV": -8.64, "lower_mark_eV": -10.7, "upper_mark_eV": -3.3}, "Sn 5p": {"electrons_per_atom": 3.0, "centre_eV": -4.57, "lower_mark_eV": -7.2, "upper_mark_eV": -2.0}}, "states_at_the_fermi_level_per_eV_per_atom": 0.84, "mean_states_per_eV_per_atom_in_ranges_from_the_fermi_level": {"−1.5 to 0 eV": 2.17, "−0.3 to 0 eV": 0.97, "0 to 0.3 eV": 0.65, "0 to 1.5 eV": 0.46}, "shares_at_the_fermi_level_percent": {"Ni 3d": 82, "Sn 5p": 4, "Cu 3d": 4, "Sn 5s": 2, "the rest": 9}, "states_at_the_fermi_level_per_eV_per_atom_of_its_element": {"Ni 3d": 0.92, "Cu 3d": 0.37, "Sn 5s": 0.087, "Sn 5p": 0.19}}, "structure": {"cell": {"a": 3.654, "c": 10.75}, "sites": [["Ni", "1a", 0, 0, 0], ["Ni", "2e", 0, 0.5, 0.5], ["Ni", "2g", 0, 0, 0.3289], ["Ni", "4i", 0, 0.5, 0.1528], ["Cu", "1c", 0.5, 0.5, 0], ["Sn", "2h", 0.5, 0.5, 0.3248]], "relaxed_in": "r²SCAN", "starting_structure": "a calculated one from the Alexandria database"}, "ground_state": {"method": "r²SCAN", "program": "our DFT code", "energy_above_hull_meV_per_atom": 45, "magnetic_order": "ferromagnetic", "kind_of_order_is_decided_in_this_method": false}, "notes_on_the_results": {"notes": ["Within 1.5 eV of the Fermi level the density of states, per eV and atom and averaged over about 0.1 eV, is highest (3.13) at −1.25 eV. It stays above half of that from −2.83 to −0.43 eV, which reaches beyond those 1.5 eV. Within 1.5 eV of the Fermi level it is lowest (0.31) at the upper end of that range.", "The remaining notes are on the crystal's structure and ground state.", "The magnetic order is undecided, since the lowest states are too close to rank with confidence."]}, "run_times": {"this_property": ["Our DFT code, r²SCAN single point with density of states (12 atoms, 400 k-points, 1,944-point k-mesh for the density of states, spin-polarised): 2.2 min on 16 vCPUs (Intel Xeon)."]}}